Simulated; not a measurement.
{"formula": "Ba4B11O20F", "space_group": "Cmc2_1", "property": "the gap in a hybrid whose share of exact exchange follows the crystal's screening", "method": {"name": "a dielectric-dependent hybrid, starting from the crystal as relaxed in r²SCAN", "program": "dft", "run_in": "DD-r²SCANH with spin–orbit coupling", "in_general": "DD-r²SCANH is r²SCAN with a share 1/ε∞ of exact exchange at every range. Elements beyond Ni bring spin–orbit coupling, except beside some lanthanides. Zero-point motion, narrowing wide gaps by up to 1 eV, is omitted. Allowing for both, over 39 solids (Riemelmoser et al., 2026, Nat. Commun. 17, 8323) its mean error was 0.1 eV for gaps under 4.5 eV and 0.4 above. HSE06 rivals it only below 2 eV. The DFT code gives the permittivity and the levels, and our own scripts find the band edges among them.", "caveats": ["This hybrid has no fitted number, but its authors chose r²SCAN as its base by agreement with measured band gaps, and this crystal may have been among those compared."]}, "notes": ["The DFT code calculated the crystal as relaxed in r²SCAN, with no atom moved, in the dielectric-dependent hybrid DD-r²SCANH, which here is r²SCAN with 37.3% exact exchange at every range."], "values": {"band_gap_by_DD-r²SCANH_in_eV": 8.8, "excess_of_the_least_direct_gap_over_the_band_gap_by_DD-r²SCANH_in_eV": 0, "electronic_permittivity_by_r²SCAN": 2.68}, "structure": {"cell": {"a": 18.841, "b": 10.727, "c": 8.648}, "sites": [["Ba", "4a", 0, 0.0845, 0], ["Ba", "4a", 0, 0.3283, 0.3689], ["Ba", "8b", 0.1728, 0.2519, 0.7037], ["B", "4a", 0, 0.3279, 0.7795], ["B", "8b", 0.0652, 0.4167, 0.0112], ["B", "8b", 0.148, 0.2536, 0.1033], ["B", "8b", 0.1627, 0.0993, 0.3143], ["B", "8b", 0.1798, 0.032, 0.0493], ["B", "8b", 0.19, 0.4671, 0.0295], ["O", "4a", 0, 0.2421, 0.6663], ["O", "4a", 0, 0.4761, 0.0544], ["O", "8b", 0.063, 0.369, 0.8481], ["O", "8b", 0.08, 0.3129, 0.1144], ["O", "8b", 0.1224, 0.4878, 0.5188], ["O", "8b", 0.1425, 0.1435, 0.0029], ["O", "8b", 0.1535, 0.0794, 0.4688], ["O", "8b", 0.1652, 0.0014, 0.214], ["O", "8b", 0.1713, 0.2185, 0.262], ["O", "8b", 0.203, 0.3409, 0.0395], ["O", "8b", 0.2434, 0.4471, 0.5291], ["F", "4a", 0, 0.0888, 0.2957]], "relaxed_in": "r²SCAN", "starting_structure": "a measured one from the Crystallography Open Database"}, "notes_on_the_results": {"notes": ["That share is the inverse of the electronic permittivity, which by perturbation theory in r²SCAN is 2.68, the mean of the principal values 2.66, 2.67 and 2.71.", "Band gap in DD-r²SCANH, with spin–orbit coupling: 8.80 eV, direct, at Γ. Without the coupling the band gap is 8.81 eV."]}, "run_times": {"this_calculation": ["r²SCAN DFPT permittivity and Born charges with their ground state (72 atoms, 16 k-points, further k-points of its own for the field's response): 71 s on 16 vCPUs (Intel Xeon).", "r²SCAN-based global hybrid single point with band energies (72 atoms, 9 k-points, bands at 6 k-points): 5.4 min on 32 vCPUs (AMD EPYC).", "r²SCAN+SOC single point with band energies (72 atoms, 8 k-points, with a search for the band edges over many further k-points): 99 s on 16 vCPUs (AMD EPYC).", "r²SCAN-based global hybrid+SOC single point with band energies (72 atoms, 9 k-points, bands at 1 k-point): 88 min on 32 vCPUs (Intel Xeon).", "Together these used 51 vCPU-hours."]}}